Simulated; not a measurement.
{"formula": "Gd2Ti2O7", "space_group": "C2/m", "property": "Mössbauer parameters", "of": {"nucleus": "155Gd"}, "method": {"name": "r²SCAN", "program": "dft", "known_error": "In our tests its isomer shifts missed 17 measured ones by 0.02 mm/s on average, of a range of 0.7."}, "notes": ["The parameters are for atoms at rest. Velocities are for the γ ray of 86.5 keV. The coupling is eQVzz, for the ground level's tabulated quadrupole moment Q of +1270 mb (Stone, IAEA, INDC(NDS)-0833, 2021).", "The isomer shift is against a source in SmPd₃, from the density at the nucleus by a straight line that is fitted to the measured shifts of 17 sites. Thirteen of those sites are in closely related silicides, and none is in an oxide. In our tests on three metals, Vzz was 0.4 to 1.6 times the measured one.", "Spin–orbit coupling is left out, which can move the gradients at and beside Gd. In our tests it moved some heavy elements' by next to nothing, and Bi's in Bi₂Se₃ by over half.", "The gradients are those of the magnetic state, whose order, uneven filling of the orbitals or slight distortion can give a site a gradient or an asymmetry that the structure's symmetry forbids.", "Where the asymmetry is near 1, the signs and Vzz's axis say little.", "The remaining notes are on the crystal's structure and ground state.", "In a wide-gap oxide of Ti, V, Nb, Ta, Mo or W, the gap in r²SCAN is typically 0 to 15% below the measured edge of absorption, by our tests.", "r²SCAN can choose the wrong magnetic order, or give one to a crystal that really has none."], "values": {"sites": {"Gd": {"isomer_shift_mm_per_s": 0.51, "quadrupole_coupling_mm_per_s": 5.61, "Vzz_1e21_V_per_m2": 12.7, "asymmetry": 0.99}}}, "structure": {"cell": {"a": 6.938, "b": 9.421, "c": 5.216, "beta": 101.39}, "sites": [["Gd", "4g", 0, 0.3078, 0], ["Ti", "4i", 0.2406, 0, 0.4067], ["O", "2c", 0, 0, 0.5], ["O", "4i", 0.4159, 0, 0.7219], ["O", "8j", 0.2366, 0.1607, 0.2117]], "relaxed_in": "r²SCAN", "starting_structure": "a calculated one from the Alexandria database"}, "ground_state": {"method": "r²SCAN", "program": "dft", "energy_above_hull_meV_per_atom": 44, "magnetic_order": "antiferromagnetic"}, "notes_on_the_results": {"notes": ["At Gd the asymmetry is so near 1 that the quadrupole coupling and Vzz have no sign.", "No hyperfine field is given, since in our tests at Eu and Gd its contact part was 3 to 8 times the whole measured field.", "The remaining notes are on the crystal's structure and ground state.", "The crystal lies 44 meV per atom above another structure of this formula, one from the Materials Project in space group Fd-3m."]}, "run_times": {"this_property": ["r²SCAN single point with electric field gradients (11 atoms, 240 k-points, spin-polarised): 35 s on 16 vCPUs (AMD EPYC)."]}}